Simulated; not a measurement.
{"formula": "Pd5Pt2Ga3", "space_group": "C2/m", "property": "orbital make-up of the electronic states", "method": {"name": "r²SCAN, with Löwdin's projections of the states", "program": "our DFT code", "known_error": "In our tests on 61 crystals, our DFT code and VASP agreed within 0.05 eV on a centre and 1 point on a share nine times in ten, but another choice of orbitals often changes a share by 10 to 60% of itself, and typically moves a centre by 0.1 eV, or by 0.3 for an early metal's d and 0.7 for a metal's p."}, "notes": ["Our DFT code projects the states on free atoms' orbitals, made orthogonal by Löwdin's method, and our own script averages over energy, so counts and shares are approximate.", "A shell's centre is the mean energy of the middle 80% of its filled states, over all its element's atoms, and its marks are the means around their 10% and 90% points. Its count includes its share of the bonds, so a formally empty shell has one too.", "Energies are from the Fermi level, and states are counted down to −12 eV, or −17 for Ga 4s and Ga 4p. A shell may have gaps between its marks, so its centre is a mean and needn't be a level. Weight in a distant band can pull a mark far out, and the centre too.", "Densities of states are of both spins, and are converged to about 5%, except beside narrow peaks and in dips. Those at the Fermi level are averaged over about 0.1 eV, so beside a steep edge they take in its tail.", "The rest of the states lies in shells that aren't named, such as most elements' outer s, or in no orbital, as between the atoms. Most metals' empty p shells aren't projected on, so their neighbours' counts and shares take in part of that weight.", "These states are calculated without spin–orbit coupling, which would split Pt 5d."], "values": {"filled_shells": {"Pd 4d": {"electrons_per_atom": 9.3, "centre_eV": -3.03, "lower_mark_eV": -5.1, "upper_mark_eV": -1.2}, "Pt 5d": {"electrons_per_atom": 9.0, "centre_eV": -3.22, "lower_mark_eV": -5.3, "upper_mark_eV": -1.1}, "Ga 4s": {"electrons_per_atom": 1.2, "centre_eV": -7.12, "lower_mark_eV": -9.2, "upper_mark_eV": -1.5}, "Ga 4p": {"electrons_per_atom": 2.0, "centre_eV": -4.23, "lower_mark_eV": -6.9, "upper_mark_eV": -1.2}}, "states_at_the_fermi_level_per_eV_per_atom": 0.28, "mean_states_per_eV_per_atom_in_ranges_from_the_fermi_level": {"−1.5 to 0 eV": 0.76, "−0.3 to 0 eV": 0.31, "0 to 0.3 eV": 0.29, "0 to 1.5 eV": 0.3}, "shares_at_the_fermi_level_percent": {"Pd 4d": 39, "Ga 4p": 25, "Pt 5d": 15, "Ga 4s": 7, "the rest": 13}, "states_at_the_fermi_level_per_eV_per_atom_of_its_element": {"Pd 4d": 0.22, "Pt 5d": 0.21, "Ga 4s": 0.068, "Ga 4p": 0.23}}, "structure": {"cell": {"a": 13.69, "b": 4.075, "c": 5.475, "beta": 105.16}, "sites": [["Pd", "2a", 0, 0, 0], ["Pd", "4i", 0.2056, 0, 0.6328], ["Pd", "4i", 0.419, 0, 0.642], ["Pt", "4i", 0.3746, 0, 0.1124], ["Ga", "2c", 0, 0, 0.5], ["Ga", "4i", 0.1927, 0, 0.1584]], "relaxed_in": "r²SCAN", "starting_structure": "a calculated one, made by putting other elements into a structure from the Materials Project or the Crystallography Open Database and relaxing it with the learned potential PET-OMat"}, "ground_state": {"method": "r²SCAN", "program": "our DFT code", "energy_above_hull_meV_per_atom": 2, "magnetic_order": "none"}, "notes_on_the_results": {"notes": ["Within 1.5 eV of the Fermi level the density of states, per eV and atom and averaged over about 0.1 eV, is highest (1.24) at −1.45 eV. Within 1.5 eV of the Fermi level it is lowest (0.26) at +0.50 eV."]}, "run_times": {"this_property": ["Our DFT code, r²SCAN single point with density of states (10 atoms, 567 k-points, 3,757-point k-mesh for the density of states): 78 s on 16 vCPUs (AMD EPYC)."]}}